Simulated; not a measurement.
{"formula": "MgNi2Al3", "space_group": "P4/mmm", "property": "Bader charges", "method": {"name": "r²SCAN, with Bader's analysis of the density", "program": "our DFT code", "known_error": "In our tests on over 100 crystals, our DFT code's and VASP's mean charges of an element differed by 0.01 e in the median, and by about 0.3 e at most, in perchlorates, where our DFT code's match a calculation with all the electrons."}, "notes": ["Sites are numbered by element in the order of the structure's list, and are given only where an element's atoms differ by 0.05 e or more.", "A Bader charge is not an oxidation state: in a salt it's usually smaller, and in an alloy it also counts how the atoms share the space.", "Our own script averages the atoms' charges, and gives any maximum of the density on a bond between two like atoms of a non-metal or metalloid to those atoms.", "Electrons between the atoms, as in an electride, count as an atom's unless the density has a maximum there."], "structure": {"cell": {"a": 2.847, "c": 10.354}, "sites": [["Mg", "1a", 0, 0, 0], ["Ni", "2g", 0, 0, 0.3614], ["Al", "1d", 0.5, 0.5, 0.5], ["Al", "2h", 0.5, 0.5, 0.2198]], "relaxed_in": "r²SCAN", "starting_structure": "a calculated one from the Alexandria database"}, "values": {"mean_charges_e": {"Mg": 1.49, "Ni": -2.0, "Al": 0.84}, "charges_of_unlike_sites_e": {"Al1": 1.9, "Al2": 0.31}, "mean_basin_volumes_Å3": {"Mg": 6.7, "Ni": 18.7, "Al": 13.3}}, "ground_state": {"method": "r²SCAN", "program": "our DFT code", "energy_above_hull_meV_per_atom": 105, "magnetic_order": "none"}, "run_times": {"this_property": ["Our DFT code, r²SCAN single point with Bader charges (6 atoms, 1,014 k-points): 33 s on 4 vCPUs (Intel Xeon)."]}}